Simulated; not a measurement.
{"formula": "KCoIrS3", "space_group": "P2_1/m", "property": "effective masses", "method": {"name": "r²SCAN without spin–orbit coupling or phonons, as the bare bands' conductivity masses, averaged over each edge's carriers at 300 K", "program": "The DFT code and BoltzTraP2 26.3.1"}, "notes": ["A carrier's mass is the harmonic mean over directions.", "The distance to the next band is the least at one k-point, among the states within 0.1 eV of the edge.", "The masses are averaged over magnetic domains.", "Spin–orbit coupling on its heavy atoms can change the masses markedly.", "The moments are held in their order, which a real crystal may have lost at 300 K. Another order, even of nearly the same energy, can halve or double a heavy mass.", "The remaining notes are on the crystal's structure and ground state.", "r²SCAN's large moments can open a gap in a chalcogenide or pnictide of Fe, Co or Ni that is really a metal, as FeSe is, though a real gap may also be over twice as wide.", "r²SCAN can choose the wrong magnetic order, or give one to a crystal that really has none."], "caution": "Some of these results are doubtful; see the notes after them.", "structure": {"cell": {"a": 8, "b": 3.643, "c": 9.099, "beta": 113.45}, "sites": [["K", "2e", 0.2355, 0.25, 0.2568], ["Co", "2e", 0.0857, 0.25, 0.6026], ["Ir", "2e", 0.6744, 0.25, 0.1544], ["S", "2e", 0.1287, 0.25, 0.8602], ["S", "2e", 0.5279, 0.25, 0.8712], ["S", "2e", 0.7724, 0.25, 0.4469]], "relaxed_in": "r²SCAN", "starting_structure": "a calculated one from the Alexandria database"}, "values": {"electron_mass_mₑ": 12, "electron_masses_by_direction_mₑ": {"at 4° from [101]": 5.3, "along b": 21, "at 4° from [10−1]": 45}, "electron_density_of_states_mass_mₑ": 9.4, "effective_density_of_conduction_states_at_300_K_per_cm3": 7.2e+20, "distance_to_the_next_conduction_band_of_its_spin_eV": 0.19, "hole_mass_mₑ": 5.5, "hole_masses_by_direction_mₑ": {"along [101]": 3.4, "along b": 5.6, "at 8° from [10−1]": 15}, "hole_density_of_states_mass_mₑ": 6.9, "effective_density_of_valence_states_at_300_K_per_cm3": 4.6e+20, "distance_to_the_next_valence_band_of_its_spin_eV": 0.1}, "ground_state": {"method": "r²SCAN", "program": "dft", "energy_above_hull_meV_per_atom": 19, "magnetic_order": "antiferromagnetic"}, "notes_on_the_results": {"notes": ["The gap of these bands, 0.68 eV, is well under HSE06's, 2.15, but HSE06 can overstate the gaps of such compounds, so either may be the nearer.", "The magnetic cell is twice as large as the crystal's primitive cell. That folds the bands, so the next band can be the same one, brought from another wavevector.", "The remaining notes are on the crystal's structure and ground state.", "In its magnetic order, a distortion strains the crystal by up to 0.8% and shifts atoms by up to 0.07 Å, which is averaged out in the structure that is given."], "on_the_method": {"known_error": "We have no test on magnets or on bands as narrow as its electrons' and holes', whose masses depend strongly on the functional, and whose real carriers often hop as small polarons."}}, "run_times": {"this_property": ["r²SCAN single point with band energies, 6 runs (24 atoms, 96 k-points, spin-polarised): from 26 s (bands at 61 k-points) to 3.0 min (bands at 320 k-points) on 16 vCPUs, summing to 11 min.", "BoltzTraP2, band interpolation and Boltzmann transport (24 atoms, 18 bands, 350 irreducible k-points): 7 s on 4 vCPUs (AMD EPYC).", "Together these used 2.9 vCPU-hours."]}}